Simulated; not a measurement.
{"formula": "CsTa2S4", "space_group": "Pnnm", "property": "optical response and colour of a metal", "method": {"name": "r²SCAN+rVV10", "program": "dft", "known_error": "In our tests on 21 metals, its reflectance near 633 nm missed the measured one by 4 percentage points in the median, but by 19 to 28 in copper, TiN and AuAl₂, and in an earlier test by 38 in VN."}, "notes": ["The spectrum is that of independent particles, without local fields or spin–orbit coupling. The free electrons' damping isn't calculated, but taken as 0.1 eV. The transitions between bands are smeared by 0.1 eV, and their lifetimes, which would smooth peaks and dips, are left out.", "A reflectance is a flat surface's at normal incidence, and the colour is that of its mirror reflection in daylight. They and ε are means over polarisations. The film is free-standing and has that mean ε, and the sunlight is AM1.5G. The sphere is far smaller than the wavelength, and a value for a range is a mean over photon energy.", "The lowest plasmon is taken as the first energy at which ε₁ rises through zero with an ε₂ under 2, or under 5 if that zero is sharp. The strongest peak of energy loss can lie far higher."], "values": {"unscreened_plasma_energy_of_free_electrons_eV": 2.29, "least_unscreened_plasma_energy_over_polarisations_eV": 0.18, "polarisation_of_plasmon_and_onset": "along a", "lowest_plasmon_eV": 1.01, "interband_onset_eV": 2.28, "width_of_clear_window_above_plasmon_eV": 1.27, "reflectance_percent": {"450 nm": 32, "550 nm": 26, "633 nm": 24, "650 nm": 24}, "permittivity_at_633_nm": {"ε1": 8.6, "ε2": 0.9}, "interband_ε2": {"0.5 eV": 0.16, "0.75 eV": 0.07, "1 eV": 0.04, "1.25 eV": 0.01, "1.5 eV": 0.0, "2 eV": 1.1, "3 eV": 8.3, "5 eV": 6.2}, "colour_CIELAB": {"L*": 58, "a*": 2, "b*": -8, "C*": 8}, "sunlight_absorbed_by_an_opaque_piece_percent": 74, "daylight_through_a_10_nm_film_percent": 70, "width_of_hyperbolic_range_eV": 0.65, "absorption_of_a_small_sphere_in_water_um2_per_um3": {"400 to 700 nm": 5.2, "700 to 1350 nm": 1.5}, "mean_interband_ε2_from_800_to_2500_nm": 0.05}, "structure": {"cell": {"a": 5.758, "b": 17.299, "c": 3.42}, "sites": [["Cs", "2a", 0, 0, 0], ["Ta", "4g", 0.0151, 0.2501, 0], ["S", "4g", 0.3493, 0.3382, 0], ["S", "4g", 0.3514, 0.1608, 0]], "relaxed_in": "r²SCAN+rVV10", "starting_structure": "a calculated one, made by putting other elements into a structure from the Materials Project or the Crystallography Open Database and relaxing it with the learned potential PET-OMat"}, "ground_state": {"method": "r²SCAN+rVV10", "program": "dft", "energy_above_hull_meV_per_atom": 0, "magnetic_order": "none"}, "notes_on_the_results": {"notes": ["The free electrons' plasma energy is 2.29 eV (2.9 along a, 0.2 along b and 2.7 along c). The plasmon is given for light polarised along a, where the crystal conducts best. With the transitions between bands, the lowest plasmon lies at 1.01 eV, where that polarisation's ε₁ rises through zero and ε₂, with the free electrons' part, is 0.81. By axis, the lowest plasmons are: 1.01 eV along a, none under 8 eV (a zero at 7.91 eV is too damped) along b and 0.98 eV along c.", "Up to 8 eV, the mean ε₂ of the transitions between bands has local peaks of 8.6 at 2.9 eV, 8.3 at 5.6 eV and 8.3 at 7.0 eV. For light polarised along a, the ε₂ of the transitions between bands first reaches 1 at 2.28 eV. It stays under 1 from the plasmon up to 2.28 eV, which is a clear window of 1.27 eV.", "At 633 nm, depending on the polarisation, it reflects 23% along a, 27% along b and 24% along c, a contrast of 4 points.", "Between 0.5 and 5 eV, a small sphere of it in water absorbs with its most prominent peak at 0.84 eV, where its cross-section for each volume is 42 μm² per μm³ and ε is −3.6 + 1.4i for the polarisation that absorbs most. The sphere's plasmon needs ε₁ near −3.5 and a small ε₂.", "From 0.3 eV, the lowest energy that is looked at, to 0.95 eV the crystal is hyperbolic: ε₁ is negative for one polarisation and positive for another, and in both larger in size than ε₂. The loss matters least at 0.57 eV, where ε is −17 + 4.4i along a, 6.5 + 0.19i along b and −16 + 4.0i along c. Its upper end is set by the negative ε₁, and just beyond it ε is −0.86 + 0.94i along a."]}, "run_times": {"this_property": ["r²SCAN+rVV10 single point with independent-particle optics (14 atoms, 168 k-points, 84-point k-mesh for the optics, 175 bands, k·p interpolation between the k-points): 76 s on 16 vCPUs (Intel Xeon)."]}}